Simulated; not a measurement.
{"series": "Responses to fields and strains: AlN with 4 Mg on cation sites and 4 Si on cation sites, in a cell of 48 formula units, as a film", "what_changes": "the strain", "about": "These values are gathered from the members' own records, and the series may have further members that aren't given here. A pair of members is compared in the methods that have both. The methods disagree on it if two put it in opposite orders, each by more than any stated margin, and it's otherwise too close to tell if one is within that margin. Signs are counted likewise. A percentage is null where the mean size is within the margin. Agreement between methods doesn't show that they're right.", "quantities": [{"quantity": "the wurtzite phase's static permittivity along c", "methods_and_checks": ["DFT, for one domain at 0 K, from structures that the learned potential PET-MAD proposed. Each functional has its own relaxations. Against measurements, the static permittivity of stress-free cells in r²SCAN+rVV10 had errors of −35 to +15% (9 values) in AlN and its alloys."], "members": [{"member": "-3%", "r²SCAN+rVV10": 8.84, "r²SCAN": 8.87, "PBEsol": 9.45, "LDA": 9.2}, {"member": "-2%", "r²SCAN+rVV10": 8.98, "r²SCAN": 9.02, "PBEsol": 9.61, "LDA": 9.36}, {"member": "-1%", "r²SCAN+rVV10": 9.14, "r²SCAN": 9.17, "PBEsol": 9.79, "LDA": 9.53}, {"member": "0%", "r²SCAN+rVV10": 9.31, "r²SCAN": 9.34, "PBEsol": 9.99, "LDA": 9.73}, {"member": "1%", "r²SCAN+rVV10": 9.5, "r²SCAN": 9.52, "PBEsol": 10.22, "LDA": 9.95}, {"member": "2%", "r²SCAN+rVV10": 9.71, "r²SCAN": 9.72, "PBEsol": 10.47, "LDA": 10.2}, {"member": "3%", "r²SCAN+rVV10": 9.95, "r²SCAN": 9.94, "PBEsol": 10.78, "LDA": 10.5}], "agreement": {"margin": 0.05, "all methods": {"on_each_member's_sign": {"agree": 7, "disagree": 0}, "on_each_pair's_order": {"agree": 21, "disagree": 0}}, "r²SCAN against r²SCAN+rVV10": {"on_each_member's_sign": {"agree": 7, "disagree": 0}, "on_each_pair's_order": {"agree": 21, "disagree": 0}, "mean_difference": 0.0214, "mean_absolute_difference_as_percent_of_the_mean_size": 0.3, "mean_absolute_difference_in_changes_between_members_as_percent_of_their_mean_size": 3.9}, "PBEsol against r²SCAN+rVV10": {"on_each_member's_sign": {"agree": 7, "disagree": 0}, "on_each_pair's_order": {"agree": 21, "disagree": 0}, "mean_difference": 0.697, "mean_absolute_difference_as_percent_of_the_mean_size": 7.5, "mean_absolute_difference_in_changes_between_members_as_percent_of_their_mean_size": 19.2}, "LDA against r²SCAN+rVV10": {"on_each_member's_sign": {"agree": 7, "disagree": 0}, "on_each_pair's_order": {"agree": 21, "disagree": 0}, "mean_difference": 0.434, "mean_absolute_difference_as_percent_of_the_mean_size": 4.6, "mean_absolute_difference_in_changes_between_members_as_percent_of_their_mean_size": 16.5}}}, {"quantity": "the wurtzite phase's e33, in C/m²", "methods_and_checks": ["DFT, for one domain at 0 K, from structures that the learned potential PET-MAD proposed. Each functional has its own relaxations. Against measurements, the constants e of stress-free cells in r²SCAN+rVV10 had errors of −13 to +24% (14 values) in AlN and its alloys."], "members": [{"member": "-3%", "r²SCAN+rVV10": 0.98, "r²SCAN": 0.94, "PBEsol": 1.04, "LDA": 1.11}, {"member": "-2%", "r²SCAN+rVV10": 1.14, "r²SCAN": 1.09, "PBEsol": 1.2, "LDA": 1.27}, {"member": "-1%", "r²SCAN+rVV10": 1.31, "r²SCAN": 1.26, "PBEsol": 1.38, "LDA": 1.44}, {"member": "0%", "r²SCAN+rVV10": 1.49, "r²SCAN": 1.44, "PBEsol": 1.57, "LDA": 1.64}, {"member": "1%", "r²SCAN+rVV10": 1.69, "r²SCAN": 1.63, "PBEsol": 1.78, "LDA": 1.85}, {"member": "2%", "r²SCAN+rVV10": 1.91, "r²SCAN": 1.84, "PBEsol": 2.01, "LDA": 2.08}, {"member": "3%", "r²SCAN+rVV10": 2.15, "r²SCAN": 2.08, "PBEsol": 2.28, "LDA": 2.36}], "agreement": {"margin": 0.015, "all methods": {"on_each_member's_sign": {"agree": 7, "disagree": 0}, "on_each_pair's_order": {"agree": 21, "disagree": 0}}, "r²SCAN against r²SCAN+rVV10": {"on_each_member's_sign": {"agree": 7, "disagree": 0}, "on_each_pair's_order": {"agree": 21, "disagree": 0}, "mean_difference": -0.0557, "mean_absolute_difference_as_percent_of_the_mean_size": 3.7, "mean_absolute_difference_in_changes_between_members_as_percent_of_their_mean_size": 2.6}, "PBEsol against r²SCAN+rVV10": {"on_each_member's_sign": {"agree": 7, "disagree": 0}, "on_each_pair's_order": {"agree": 21, "disagree": 0}, "mean_difference": 0.0843, "mean_absolute_difference_as_percent_of_the_mean_size": 5.5, "mean_absolute_difference_in_changes_between_members_as_percent_of_their_mean_size": 5.7}, "LDA against r²SCAN+rVV10": {"on_each_member's_sign": {"agree": 7, "disagree": 0}, "on_each_pair's_order": {"agree": 21, "disagree": 0}, "mean_difference": 0.154, "mean_absolute_difference_as_percent_of_the_mean_size": 10.1, "mean_absolute_difference_in_changes_between_members_as_percent_of_their_mean_size": 6.4}}}, {"quantity": "the wurtzite phase's d33 with its plane clamped, in pm/V", "methods_and_checks": ["DFT, for one domain at 0 K, from structures that the learned potential PET-MAD proposed. Each functional has its own relaxations. Against measurements, the constants d of stress-free cells in r²SCAN+rVV10 had errors of −22 to +28% (9 values) in AlN and its alloys."], "members": [{"member": "-3%", "r²SCAN+rVV10": 2.19, "r²SCAN": 2.1, "PBEsol": 2.5, "LDA": 2.53}, {"member": "-2%", "r²SCAN+rVV10": 2.72, "r²SCAN": 2.62, "PBEsol": 3.09, "LDA": 3.11}, {"member": "-1%", "r²SCAN+rVV10": 3.34, "r²SCAN": 3.23, "PBEsol": 3.81, "LDA": 3.81}, {"member": "0%", "r²SCAN+rVV10": 4.11, "r²SCAN": 3.97, "PBEsol": 4.7, "LDA": 4.68}, {"member": "1%", "r²SCAN+rVV10": 5.05, "r²SCAN": 4.88, "PBEsol": 5.81, "LDA": 5.78}, {"member": "2%", "r²SCAN+rVV10": 6.26, "r²SCAN": 6.03, "PBEsol": 7.26, "LDA": 7.22}, {"member": "3%", "r²SCAN+rVV10": 7.86, "r²SCAN": 7.54, "PBEsol": 9.24, "LDA": 9.19}], "agreement": {"margin": 0.05, "all methods": {"on_each_member's_sign": {"agree": 7, "disagree": 0}, "on_each_pair's_order": {"agree": 21, "disagree": 0}}, "r²SCAN against r²SCAN+rVV10": {"on_each_member's_sign": {"agree": 7, "disagree": 0}, "on_each_pair's_order": {"agree": 21, "disagree": 0}, "mean_difference": -0.166, "mean_absolute_difference_as_percent_of_the_mean_size": 3.7, "mean_absolute_difference_in_changes_between_members_as_percent_of_their_mean_size": 3.9}, "PBEsol against r²SCAN+rVV10": {"on_each_member's_sign": {"agree": 7, "disagree": 0}, "on_each_pair's_order": {"agree": 21, "disagree": 0}, "mean_difference": 0.697, "mean_absolute_difference_as_percent_of_the_mean_size": 15.5, "mean_absolute_difference_in_changes_between_members_as_percent_of_their_mean_size": 18.4}, "LDA against r²SCAN+rVV10": {"on_each_member's_sign": {"agree": 7, "disagree": 0}, "on_each_pair's_order": {"agree": 21, "disagree": 0}, "mean_difference": 0.684, "mean_absolute_difference_as_percent_of_the_mean_size": 15.2, "mean_absolute_difference_in_changes_between_members_as_percent_of_their_mean_size": 16.9}}}, {"quantity": "the wurtzite phase's thickness coupling kt², in %", "methods_and_checks": ["DFT, for one domain at 0 K, from structures that the learned potential PET-MAD proposed. Each functional has its own relaxations. Against measurements, the coupling of stress-free cells in r²SCAN+rVV10 had errors of −4 to +94% (7 values) in AlN and its alloys."], "members": [{"member": "-3%", "r²SCAN+rVV10": 2.7, "r²SCAN": 2.5, "PBEsol": 3.0, "LDA": 3.3}, {"member": "-2%", "r²SCAN+rVV10": 3.7, "r²SCAN": 3.5, "PBEsol": 4.2, "LDA": 4.5}, {"member": "-1%", "r²SCAN+rVV10": 5.1, "r²SCAN": 4.8, "PBEsol": 5.7, "LDA": 6.1}, {"member": "0%", "r²SCAN+rVV10": 6.9, "r²SCAN": 6.5, "PBEsol": 7.7, "LDA": 8.2}, {"member": "1%", "r²SCAN+rVV10": 9.2, "r²SCAN": 8.6, "PBEsol": 10.3, "LDA": 10.8}, {"member": "2%", "r²SCAN+rVV10": 12.2, "r²SCAN": 11.4, "PBEsol": 13.6, "LDA": 14.3}, {"member": "3%", "r²SCAN+rVV10": 16.1, "r²SCAN": 15.1, "PBEsol": 18.1, "LDA": 18.9}], "agreement": {"margin": 0.15, "all methods": {"on_each_member's_sign": {"agree": 7, "disagree": 0}, "on_each_pair's_order": {"agree": 21, "disagree": 0}}, "r²SCAN against r²SCAN+rVV10": {"on_each_member's_sign": {"agree": 7, "disagree": 0}, "on_each_pair's_order": {"agree": 21, "disagree": 0}, "mean_difference": -0.5, "mean_absolute_difference_as_percent_of_the_mean_size": 6.3, "mean_absolute_difference_in_changes_between_members_as_percent_of_their_mean_size": 6.4}, "PBEsol against r²SCAN+rVV10": {"on_each_member's_sign": {"agree": 7, "disagree": 0}, "on_each_pair's_order": {"agree": 21, "disagree": 0}, "mean_difference": 0.957, "mean_absolute_difference_as_percent_of_the_mean_size": 12.0, "mean_absolute_difference_in_changes_between_members_as_percent_of_their_mean_size": 12.1}, "LDA against r²SCAN+rVV10": {"on_each_member's_sign": {"agree": 7, "disagree": 0}, "on_each_pair's_order": {"agree": 21, "disagree": 0}, "mean_difference": 1.46, "mean_absolute_difference_as_percent_of_the_mean_size": 18.2, "mean_absolute_difference_in_changes_between_members_as_percent_of_their_mean_size": 16.0}}}, {"quantity": "the wurtzite phase's C33, in GPa", "methods_and_checks": ["DFT, for one domain at 0 K, from structures that the learned potential PET-MAD proposed. Each functional has its own relaxations. Against measurements, the stiffness of stress-free cells in r²SCAN+rVV10 had errors of −16 to +14% (19 values) in AlN and its alloys."], "members": [{"member": "-3%", "r²SCAN+rVV10": 449.0, "r²SCAN": 446.0, "PBEsol": 417.0, "LDA": 438.0}, {"member": "-2%", "r²SCAN+rVV10": 420.0, "r²SCAN": 418.0, "PBEsol": 389.0, "LDA": 408.0}, {"member": "-1%", "r²SCAN+rVV10": 391.0, "r²SCAN": 390.0, "PBEsol": 361.0, "LDA": 379.0}, {"member": "0%", "r²SCAN+rVV10": 363.0, "r²SCAN": 362.0, "PBEsol": 334.0, "LDA": 349.0}, {"member": "1%", "r²SCAN+rVV10": 334.0, "r²SCAN": 334.0, "PBEsol": 306.0, "LDA": 320.0}, {"member": "2%", "r²SCAN+rVV10": 305.0, "r²SCAN": 306.0, "PBEsol": 277.0, "LDA": 289.0}, {"member": "3%", "r²SCAN+rVV10": 274.0, "r²SCAN": 276.0, "PBEsol": 246.0, "LDA": 256.0}], "agreement": {"margin": 1.5, "all methods": {"on_each_member's_sign": {"agree": 7, "disagree": 0}, "on_each_pair's_order": {"agree": 21, "disagree": 0}}, "r²SCAN against r²SCAN+rVV10": {"on_each_member's_sign": {"agree": 7, "disagree": 0}, "on_each_pair's_order": {"agree": 21, "disagree": 0}, "mean_difference": -0.571, "mean_absolute_difference_as_percent_of_the_mean_size": 0.4, "mean_absolute_difference_in_changes_between_members_as_percent_of_their_mean_size": 2.7}, "PBEsol against r²SCAN+rVV10": {"on_each_member's_sign": {"agree": 7, "disagree": 0}, "on_each_pair's_order": {"agree": 21, "disagree": 0}, "mean_difference": -29.4, "mean_absolute_difference_as_percent_of_the_mean_size": 8.1, "mean_absolute_difference_in_changes_between_members_as_percent_of_their_mean_size": 2.5}, "LDA against r²SCAN+rVV10": {"on_each_member's_sign": {"agree": 7, "disagree": 0}, "on_each_pair's_order": {"agree": 21, "disagree": 0}, "mean_difference": -13.9, "mean_absolute_difference_as_percent_of_the_mean_size": 3.8, "mean_absolute_difference_in_changes_between_members_as_percent_of_their_mean_size": 3.8}}}]}